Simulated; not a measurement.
{"formula": "ZrTiNi2Sn2", "space_group": "Pm", "property": "elastic stiffness", "method": {"name": "r²SCAN, from the stresses under strains of about 1% with the atoms relaxed, at 0 K", "program": "dft", "known_error": "In our tests of r²SCAN on semiconductors and insulators without moments, the bulk modulus was typically 6% from the measured one (167 crystals), and the shear modulus 4%, mostly too high (57)."}, "notes": ["The constants are the independent ones, in Voigt's notation, with x along a and y in the plane of a and b.", "The first three moduli are a polycrystal's, as Hill's means of Reuss's and Voigt's bounds, and they give the sound speeds and the Debye temperature. The hydrostatic bulk modulus is a single crystal's, in the limit of zero pressure. The minimum conductivity is Cahill's estimate of what vibrations alone would carry in the same solid fully disordered, at high temperature, and isn't the crystal's.", "An elastically stable crystal can still have unstable vibrations.", "The values leave out spin–orbit coupling.", "The remaining notes are on the crystal's structure and ground state.", "In an intermetallic compound, boride, carbide or silicide of a transition metal, the gap in r²SCAN can be too wide as well as too narrow."], "structure": {"cell": {"a": 8.508, "b": 4.253, "c": 12.756, "beta": 109.45}, "sites": [["Zr", "1a", 0, 0, 0], ["Zr", "1a", 0.25, 0, 0.5004], ["Zr", "1a", 0.5008, 0, 0.0019], ["Zr", "1b", 0.1253, 0.5, 0.7502], ["Ti", "1a", 0.7484, 0, 0.4987], ["Ti", "1b", 0.3758, 0.5, 0.2516], ["Ti", "1b", 0.6238, 0.5, 0.7486], ["Ti", "1b", 0.8745, 0.5, 0.2502], ["Ni", "1a", 0.1868, 0, 0.8753], ["Ni", "1a", 0.4401, 0, 0.3734], ["Ni", "1a", 0.6869, 0, 0.8717], ["Ni", "1a", 0.9326, 0, 0.3735], ["Ni", "1b", 0.0639, 0.5, 0.1308], ["Ni", "1b", 0.3183, 0.5, 0.626], ["Ni", "1b", 0.5668, 0.5, 0.1313], ["Ni", "1b", 0.8066, 0.5, 0.6217], ["Sn", "1a", 0.1254, 0, 0.2518], ["Sn", "1a", 0.3811, 0, 0.7505], ["Sn", "1a", 0.6267, 0, 0.2537], ["Sn", "1a", 0.8661, 0, 0.7447], ["Sn", "1b", 0.2527, 0.5, 0.0057], ["Sn", "1b", 0.5043, 0.5, 0.4978], ["Sn", "1b", 0.7501, 0.5, 0.0002], ["Sn", "1b", 0.9915, 0.5, 0.4966]], "relaxed_in": "r²SCAN", "starting_structure": "a calculated one from the Open Quantum Materials Database"}, "values": {"bulk_modulus_GPa": 134, "shear_modulus_GPa": 77.6, "young_modulus_GPa": 195, "poisson_ratio": 0.26, "elastically_stable": true, "elastic_constants_GPa": {"C11": 235, "C12": 89.8, "C13": 76.0, "C22": 236, "C23": 75.2, "C33": 250, "C44": 71.1, "C55": 71.6, "C66": 87.0, "C15": 0.1, "C25": 0.0, "C35": -0.1, "C46": -0.2}, "density_g_per_cm3": 7.54, "hydrostatic_bulk_modulus_GPa": 134, "bulk_modulus_bounds_GPa": [134, 134], "shear_modulus_bounds_GPa": [77.2, 77.9], "universal_anisotropy_index": 0.04, "bulk_over_shear_modulus": 1.72, "young_moduli_along_x_y_z_GPa": [191, 192, 214], "linear_compressibilities_along_x_y_z_per_TPa": [2.5, 2.49, 2.49], "longitudinal_sound_speed_km_per_s": 5.61, "transverse_sound_speed_km_per_s": 3.21, "mean_sound_speed_km_per_s": 3.56, "debye_temperature_K": 404, "minimum_lattice_thermal_conductivity_W_per_m_K": 0.97}, "ground_state": {"method": "r²SCAN", "program": "dft", "energy_above_hull_meV_per_atom": 14, "magnetic_order": "none"}, "run_times": {"this_property": ["r²SCAN relaxation in a fixed cell for the elastic constants, 8 runs (24 atoms, 120 k-points): from 1.7 min to 5.7 min (both of those: 4 steps) on 16 vCPUs (Intel Xeon), summing to 26 min."]}}